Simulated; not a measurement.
{"formula": "Cu2BeSnS4", "space_group": "I-42m", "property": "point defect", "of": {"defect": "Sb on Sn's site"}, "method": {"name": "HSE06 supercell at one k-point, with the atoms held where r²SCAN left them after a search in PBEsol, and corrected for its size", "program": "VASP 6.6.1, with our DFT code for the band gap and the permittivities, our DFT code for the step to the valence-band top, and pydefect 0.10.1 for the correction", "known_error": "Twenty donors' levels were 0.13 eV from measured ones on average, but the eight deeper than 0.1 eV were 0.3 off and the worst 1.2. Any check of this hybrid's levels against measurement, here or in the notes, used r²SCAN's step from the supercell's highest filled level to the valence-band top. None was repeated with the hybrid's own step, which is used here. That step is calculated in our DFT code, and is taken to be the same in VASP."}, "notes": ["Only the nearest neighbours are listed, so longer bonds may be left out.", "The remaining notes are on the crystal's structure and ground state.", "r²SCAN puts Cu's and Ag's filled d levels too high, so such a compound's gap is typically 0.6 to 1.1 eV too narrow, and can close."], "caution": "Some of these results are doubtful; see the notes after them.", "values": {"host_band_gap_eV": 1.16, "stable_charges": [1, 0, -1], "transition_levels": [{"charges": "+1/0", "above_valence_band_eV": 0.34, "below_conduction_band_eV": 0.81}, {"charges": "0/-1", "above_valence_band_eV": 0.74, "below_conduction_band_eV": 0.41}]}, "structure": {"cell": {"a": 5.23, "c": 10.712}, "sites": [["Cu", "4d", 0, 0.5, 0.25], ["Be", "2a", 0, 0, 0], ["Sn", "2b", 0, 0, 0.5], ["S", "8i", 0.2243, 0.2243, 0.1255]], "relaxed_in": "r²SCAN", "starting_structure": "a calculated one, made by putting other elements into a structure from the Materials Project or the Crystallography Open Database and relaxing it with the learned potential PET-OMat"}, "ground_state": {"method": "r²SCAN", "program": "our DFT code", "energy_above_hull_meV_per_atom": 26, "magnetic_order": "none"}, "notes_on_the_results": {"notes": ["Charges from +1 to −1 were calculated, in a supercell of 48 atoms whose images lie 9.9 Å apart. There, at one mean-value k-point, away from Γ, VASP relaxed ten defect structures with PBEsol, and then, with r²SCAN, the best at each charge that the defect held. A relaxation stops, often at its first step in the second functional, once it is predicted to gain under 4 meV more in the first or 8 meV in the second, and that gain is counted. One that runs out of steps may have up to 50 meV left. The size correction (after Kumagai and Oba) uses a static permittivity of 9.6 to 10.8 by axis, from our DFT code's perturbation theory with r²SCAN. That functional gives this crystal a direct gap of only 0.34 eV, so the permittivity is a rough one, from a coarse k-mesh that avoids the points of high symmetry.", "VASP then ran HSE06 on three of the defect's structures and on the perfect cell, with the atoms held. Those are the states that were stable in r²SCAN or might become so, and the hybrid hasn't tested any other charge. The valence-band top is the perfect cell's highest level, moved by HSE06's own step from its k-point to the true top, and the gap of 1.2 eV is HSE06's by our DFT code. These values leave out spin–orbit coupling, which hardly changes the ground state's gap. The step from the perfect cell's highest filled level to the valence-band top is 0.36 eV, by two HSE06 runs in our DFT code on r²SCAN's structures: the perfect supercell at its one k-point, and the crystal's own cell on a k-mesh. Having only one k-point shifts that level, usually downwards through the exact exchange, and counting the step from it cancels that error.", "As the Fermi level rises through the gap, the defect's charge goes from +1 to 0, then −1. (+1/0) lies 0.34 eV above the valence-band top and 0.81 eV below the conduction-band bottom. (0/−1) lies 0.74 eV above the valence-band top and 0.41 eV below the conduction-band bottom.", "Counting from the valence-band top, the study from r²SCAN's energies, in the same gap, has (+1/0) at 0.44 eV; (0/−1) at 0.87 eV.", "At a charge of +1, it has 4 S at 2.46 Å, where Sn had 4 S at 2.44 Å. At a charge of 0, with one unpaired electron and 75% of the atoms' spin on four S and one Sb, it has 4 S at 2.56 Å, where Sn had 4 S at 2.44 Å. At a charge of −1, it has 4 S at 2.60 to 2.64 Å, where Sn had 4 S at 2.44 Å, and lies 0.3 Å off the site.", "Not every starting structure settled in the search for a distortion that traps an electron at a charge of +1, so a lower state at a charge of 0 may have been missed."]}, "run_times": {"this_property": ["Our DFT code, HSE06 single point with band energies (8 atoms, 5×5×5 k-mesh, bands at 1 k-point): 39 s on 16 vCPUs (AMD EPYC).", "Our DFT code, r²SCAN single point with band energies (8 atoms, 147 k-points, bands at 4 k-points): 9 s on 4 vCPUs (AMD EPYC).", "Our DFT code, r²SCAN DFPT permittivity and Born charges with their ground state (8 atoms, 75 k-points): 4.8 min on 4 vCPUs (AMD EPYC).", "Our DFT code, r²SCAN DFPT Γ-point phonons with their ground state (8 atoms, 75 k-points): 15 min on 4 vCPUs (AMD EPYC).", "pydefect, finite-size charge corrections, 11 runs: 2 to 3 s each on 4 vCPUs (AMD EPYC), summing to 23 s.", "Our DFT code, HSE06 single point of the perfect supercell for the step to the valence-band top (48 atoms, 1 k-point): 7 s on 16 vCPUs (Intel Xeon).", "Our DFT code, HSE06 single point with band edges for the step to the valence-band top (8 atoms, 180 k-points): 10 s on 16 vCPUs (Intel Xeon).", "Its runs, timed or not, include those on the perfect crystal, and the semilocal search for the defect's structures."]}}